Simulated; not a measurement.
{"formula": "Sr3CaAl8", "space_group": "R3m", "property": "electric field gradients and quadrupole couplings", "method": {"name": "r²SCAN", "program": "dft", "known_error": "In our tests on 74 crystals, 83 quadrupole couplings of various elements lay typically 10% from the measured ones, and within 25% four times in five, though small ones can be far off."}, "notes": ["The gradients are for atoms at rest. Vzz is the tensor's principal value of largest size. A coupling is the size of eQVzz/h, for the isotope's tabulated quadrupole moment Q (Stone, IAEA, INDC(NDS)-0833, 2021). A site's number counts its element's sites in the structure's order."], "caution": "Some of these results are doubtful; see the notes after them.", "structure": {"cell": {"a": 5.801, "c": 28.342}, "sites": [["Sr", "3a", 0, 0, 0], ["Sr", "3a", 0, 0, 0.1251], ["Sr", "3a", 0, 0, 0.5008], ["Ca", "3a", 0, 0, 0.6252], ["Al", "3a", 0, 0, 0.3128], ["Al", "3a", 0, 0, 0.8126], ["Al", "9b", 0.1666, 0.8334, 0.8971], ["Al", "9b", 0.1671, 0.8329, 0.395]], "relaxed_in": "r²SCAN", "starting_structure": "a calculated one from the Materials Project"}, "values": {"sites": {"Sr1": {"Vzz_1e21_V_per_m2": 0.6, "asymmetry": 0.0, "isotope": "87Sr", "quadrupole_coupling_size_MHz": 4.46, "highest_NQR_line_MHz": 0.743}, "Sr2": {"Vzz_1e21_V_per_m2": -0.04, "asymmetry": 0.0, "isotope": "87Sr", "quadrupole_coupling_size_MHz": 0.307, "highest_NQR_line_MHz": 0.051}, "Sr3": {"Vzz_1e21_V_per_m2": -0.37, "asymmetry": 0.0, "isotope": "87Sr", "quadrupole_coupling_size_MHz": 2.7, "highest_NQR_line_MHz": 0.451}, "Ca": {"Vzz_1e21_V_per_m2": 0.05, "asymmetry": 0.0, "isotope": "43Ca", "quadrupole_coupling_size_MHz": 0.048, "highest_NQR_line_MHz": 0.01}, "Al1": {"Vzz_1e21_V_per_m2": 0.64, "asymmetry": 0.0, "Vzz_axis": "along c", "isotope": "27Al", "quadrupole_coupling_size_MHz": 2.27, "highest_NQR_line_MHz": 0.68}, "Al2": {"Vzz_1e21_V_per_m2": 1.11, "asymmetry": 0.0, "Vzz_axis": "along c", "isotope": "27Al", "quadrupole_coupling_size_MHz": 3.92, "highest_NQR_line_MHz": 1.18}, "Al3": {"Vzz_1e21_V_per_m2": 0.89, "asymmetry": 0.27, "Vzz_axis": "at 33° to its shortest bond (to Al)", "isotope": "27Al", "quadrupole_coupling_size_MHz": 3.17, "highest_NQR_line_MHz": 0.937}, "Al4": {"Vzz_1e21_V_per_m2": 0.93, "asymmetry": 0.24, "Vzz_axis": "at 38° to its shortest bond (to Al)", "isotope": "27Al", "quadrupole_coupling_size_MHz": 3.29, "highest_NQR_line_MHz": 0.977}}}, "ground_state": {"method": "r²SCAN", "program": "dft", "energy_above_hull_meV_per_atom": 19, "magnetic_order": "none"}, "notes_on_the_results": {"notes": ["By Löwdin's projections, Al2's p orbital along the axis of Vzz holds 0.62 electrons, and the two across it 0.76 each on average; Al3's p orbital along the axis of Vzz holds 0.63 electrons, and the two across it 0.78 each on average; Al4's p orbital along the axis of Vzz holds 0.63 electrons, and the two across it 0.77 each on average. These counts move charge from anions to cations, so they compare only between sites with like neighbours, and to about 0.03 electron. In our tests an imbalance of under 0.2 electron followed the gradient poorly.", "At Sr1, Sr2, Sr3 and Ca, a coarser mesh of k-points may change the gradient by up to a quarter, or by 0.04 × 10²¹ V/m² where it is small."]}, "run_times": {"this_property": ["r²SCAN single point with electric field gradients (12 atoms, 864 k-points): 10 s on 16 vCPUs (AMD EPYC).", "r²SCAN single point with electric field gradients (12 atoms, 392 k-points): 17 s on 4 vCPUs (AMD EPYC).", "r²SCAN single point (12 atoms, 392 k-points): 21 s on 4 vCPUs (AMD EPYC).", "Together these used 5.2 vCPU-minutes."]}}